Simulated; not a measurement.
{"formula": "YCuSe2", "space_group": "C2/m", "property": "electronic permittivity and Born charges", "method": {"name": "HSE06 perturbation theory, with the ions held, on the structure from r²SCAN", "program": "dft", "known_error": "In our tests of HSE06 on 19 crystals without moments, the electronic permittivity was typically 2% from the measured one, and at worst 35% too low."}, "notes": ["The indices and the reflectance, at normal incidence, hold well below the gap and above the vibrations, and the polarisability is by Clausius and Mossotti's relation. A single permittivity is a mean over directions, and the single index and the reflectance follow from the mean electronic permittivity. The principal indices are listed lowest first, and the birefringence is their spread.", "Tensors have x along a and y in the plane of a and b, and a Born tensor is that of the atom at its site's listed position, with a row for each direction of the field. An element's sites are numbered in the structure's order.", "The structure's stability wasn't tested in HSE06.", "The remaining notes are on the crystal's structure and ground state.", "r²SCAN puts Cu's and Ag's filled d levels too high, so such a compound's gap is typically 0.6 to 1.1 eV too narrow, and can close."], "caution": "Some of these results are doubtful; see the notes after them.", "values": {"electronic_permittivity": 7.31, "refractive_index": 2.7, "principal_refractive_indices": [2.669, 2.695, 2.747], "birefringence": 0.078, "reflectance_below_the_gap": 0.212, "electronic_polarisability_Å3_per_formula_unit": 15.0, "electronic_permittivity_tensor": [[7.26, 0, 0.02], [0, 7.55, 0], [0.02, 0, 7.13]], "born_charges_e": [{"site": "Y", "mean": 3.67, "tensor": [[3.1, 0, -0.54], [0, 4.1, 0], [-0.61, 0, 3.82]]}, {"site": "Cu", "mean": 0.87, "tensor": [[0.93, 0, 0.15], [0, 0.85, 0], [0.17, 0, 0.83]]}, {"site": "Se1", "mean": -2.36, "tensor": [[-2.08, 0, 0.06], [0, -2.09, 0], [-0.08, 0, -2.9]]}, {"site": "Se2", "mean": -2.18, "tensor": [[-1.94, 0, 0.33], [0, -2.86, 0], [0.52, 0, -1.75]]}]}, "structure": {"cell": {"a": 14.556, "b": 4.07, "c": 7.088, "beta": 117.98}, "sites": [["Y", "4i", 0.2496, 0, 0.255], ["Cu", "4i", 0.0642, 0, 0.4056], ["Se", "4i", 0.1267, 0, 0.7954], ["Se", "4i", 0.3805, 0, 0.7058]], "relaxed_in": "r²SCAN", "starting_structure": "a guess, made by putting other elements into another crystal's structure, and relaxing or resizing it with learned potentials"}, "ground_state": {"method": "r²SCAN", "program": "dft", "energy_above_hull_meV_per_atom": 3, "magnetic_order": "none"}, "notes_on_the_results": {"notes": ["Those differ slightly, which adds to the error of any difference between the runs, and can by itself fail a check.", "The field's k-mesh was a little too coarse. So HSE06's response is corrected by two thirds of the change that r²SCAN shows from that mesh to a converged one, since HSE06's electronic permittivity changed by about that share in our tests. Uncorrected, the mean electronic permittivity is 7.09.", "Where the gap without exact exchange is narrow or closed, as it is here, HSE06's electronic permittivity can be far off."]}, "run_times": {"this_property": ["HSE06 single point (8 atoms, 48 k-points): 20 s on 16 vCPUs (AMD EPYC).", "HSE06 DFPT permittivity and Born charges with their ground state (8 atoms, 48 k-points): 13 min on 16 vCPUs (AMD EPYC).", "r²SCAN DFPT permittivity and Born charges with their ground state (8 atoms, 48 k-points): 78 s on 16 vCPUs (AMD EPYC).", "r²SCAN DFPT permittivity and Born charges with their ground state (8 atoms, 135 k-points, further k-points of its own for the field's response): 52 s on 16 vCPUs (AMD EPYC).", "Together these used 4.0 vCPU-hours."]}}